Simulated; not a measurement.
{"formula": "LaInSnBi", "space_group": "Pmmm", "property": "Bader charges", "method": {"name": "r²SCAN+rVV10, with Bader's analysis of the density", "program": "our DFT code", "known_error": "In our tests on over 100 crystals, our DFT code's and VASP's mean charges of an element differed by 0.01 e in the median, and by about 0.3 e at most, in perchlorates, where our DFT code's match a calculation with all the electrons."}, "notes": ["A Bader charge is not an oxidation state: in a salt it's usually smaller, and in an alloy it also counts how the atoms share the space.", "Our own script averages the atoms' charges, and gives any maximum of the density on a bond between two like atoms of a non-metal or metalloid to those atoms.", "Electrons between the atoms, as in an electride, count as an atom's unless the density has a maximum there.", "The values leave out spin–orbit coupling."], "values": {"mean_charges_e": {"La": 1.35, "In": -0.18, "Sn": -0.52, "Bi": -0.66}, "mean_basin_volumes_Å3": {"La": 23.4, "In": 26.8, "Sn": 30.2, "Bi": 32.8}}, "structure": {"cell": {"a": 4.729, "b": 4.873, "c": 4.912}, "sites": [["La", "1a", 0, 0, 0], ["In", "1g", 0, 0.5, 0.5], ["Sn", "1d", 0.5, 0, 0.5], ["Bi", "1f", 0.5, 0.5, 0]], "relaxed_in": "r²SCAN+rVV10", "starting_structure": "a calculated one from the Alexandria database"}, "ground_state": {"method": "r²SCAN+rVV10", "program": "our DFT code", "energy_above_hull_meV_per_atom": 24, "magnetic_order": "none"}, "run_times": {"this_property": ["Our DFT code, r²SCAN+rVV10 single point with Bader charges (4 atoms, 1,764 k-points): 13 s on 16 vCPUs (AMD EPYC)."]}}